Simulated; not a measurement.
{"formula": "Sr11Ga4Sn3", "space_group": "Fm-3m", "property": "dilute substitutional solute", "of": {"solute": "Al"}, "method": {"name": "r²SCAN supercell, relaxed in a fixed cell and corrected for its strain", "program": "dft", "known_error": "In pure non-magnetic metals, plain r²SCAN missed 22 measured heats of solution by 0.13 eV on average and up to 0.5, 32 changes of volume by 0.6 Å³ and up to 3.8, with transition metals' the worst, and 18 bindings with a vacancy by 0.07 eV and up to 0.2, and all three heats at saturation were 0.3 to 0.7 eV too high; no compound was checked; no magnet was checked in this functional."}, "notes": ["One atom of Al took the place of one of Sr or Ga or Sn in an antiferromagnetic supercell of 72 atoms that repeats every 12.2 Å, and the atoms were relaxed in the fixed cell. Each of nine unlike sites was calculated.", "An element's sites are numbered in the order in which the structure lists them.", "The values leave out spin–orbit coupling."], "caution": "Some of these results are doubtful; see the notes after them.", "values": {"replaces": "Sr", "site": ["Sr", "4a", 0, 0, 0], "heat_of_solution_from_its_element_eV": -1.07, "chemical_potential_of_the_replaced_atom_for_that_heat_from_its_element_eV": 0.0, "heat_of_solution_at_saturation_eV": -0.54, "change_of_volume_Å3_per_solute_atom": -41.4, "solute_moment_μB": 0.2}, "structure": {"cell": {"a": 17.218}, "sites": [["Sr", "4a", 0, 0, 0], ["Sr", "4b", 0.5, 0.5, 0.5], ["Sr", "32f", 0.3691, 0.3691, 0.3691], ["Sr", "48h", 0, 0.1668, 0.1668], ["Ga", "32f", 0.1944, 0.1944, 0.1944], ["Sn", "24e", 0.2836, 0, 0]], "relaxed_in": "r²SCAN", "starting_structure": "a calculated one from the Materials Project"}, "ground_state": {"method": "r²SCAN", "program": "dft", "energy_above_hull_meV_per_atom": 16, "magnetic_order": "antiferromagnetic"}, "notes_on_the_results": {"notes": ["Its heat of solution on Sr1 is −1.07 eV, counted from fcc Al (space group Fm-3m), so dissolving it gives off heat. That is for the growth of the host that favours the solute most, with a chemical potential, counted from the element at 0 K, of 0.00 eV for Sr, in equilibrium with elemental Sr. The heat would be −0.60 eV on Ga, −0.59 eV on Ga, −0.47 eV on Sn, 1.31 eV on Sr4, 1.33 eV on Sr4, 1.51 eV on Sr2, 1.96 eV on Sr3 and 2.52 eV on Sr3, in the growth that favours each. At saturation the heat on Sr1 is −0.54 eV, with chemical potentials, counted from the elements at 0 K, of −0.52 eV for Al and 0.00 eV for Sr, in equilibrium with elemental Sr and solid Sr₈Al₇ from the Materials Project. With little or no cost even then, it may dissolve far beyond the dilute limit, or form a compound that isn't listed.", "With the Al on Sr1, relaxing moves the nearest atoms: 12 Sr by 0.16 to 0.27 Å inwards. The Al stays on the site, and as nearest neighbours has 12 Sr at 3.78 to 3.91 Å. By the cell's stress and the host's bulk modulus, each atom of Al would shrink the crystal by 41.4 Å³, or 117% of a mean atom's volume. For the fixed cell's strain, 0.04 eV has been taken off its energy there. For a large misfit, larger cells changed the heats by up to 0.2 eV in our three tests, and may change them by more. One Sr lies 12.2 Å away, about as far as the supercell reaches, yet its bond to one Sr, which is 8.1 Å from the defect, goes from 4.06 to 4.21 Å. So the distortion may be that of the defect and its copies together, and a lone one's may differ. The Al has a moment of 0.22 μB. A real solute's may fluctuate or be screened, which this calculation can't show, and its size and heat depend on it. The cell has a net moment of 0.91 μB, along the solute's.", "On Ga the Al would change the volume by +4.3 Å³, has next to no moment, and has 3 Ga at 2.70 Å. On Ga it would change the volume by +4.7 Å³, has next to no moment, and has 3 Ga at 2.69 Å. On Sn it would change the volume by +0.0 Å³, has next to no moment, and has 9 Sr at 3.44 to 3.91 Å.", "With the Al on Sr4, a check fails. Of the 55 atoms over 5.7 Å away, it moves 1 by more than the 0.5 Å that is allowed. The largest such move is Sr's 0.50 Å, so the supercell may be too small for it, or the crystal unstable. With the Al on Sr4, a check fails. Of the 55 atoms over 5.7 Å away, it moves 1 by more than the 0.5 Å that is allowed. The largest such move is Sr's 0.99 Å, so the supercell may be too small for it, or the crystal unstable. With the Al on Sr3, a check fails. Of the 54 atoms over 5.8 Å away, it moves 1 by more than the 0.5 Å that is allowed. The largest such move is Sr's 0.63 Å, so the supercell may be too small for it, or the crystal unstable. It changes the moments of atoms over 5.8 Å away by up to 0.4 μB, so the supercell has left the crystal's magnetic state. That bears only on a much dearer site's figure.", "No site between the atoms was calculated. Each cell was relaxed again after the Al had been pushed 0.3 Å off its place, so that no symmetry could hold it. That lowered the cell's energy by 0.30 eV for the lone Al on Sr4, 0.12 eV for the lone Al on Sr4 and 0.17 eV for the lone Al on Sr2, and the results above are for those forms. A lower form may still have been missed. Zero-point motion and the entropy of vibrations are left out.", "The real host may have no moments, and any that they induce on the solute would then be false too.", "The remaining notes are on the crystal's structure and ground state.", "DFT often gives a metal weak moments that the real one lacks, so this one's may not be real."]}, "run_times": {"this_property": ["Choice of a supercell: 2 s on 16 vCPUs (AMD EPYC).", "r²SCAN single point, 19 runs (72 atoms, 64 k-points, spin-polarised): 53 s to 27 min each on 16 vCPUs, summing to 3.3 h.", "r²SCAN single point, 6 runs (72 atoms, 64 k-points, spin-polarised): 13 to 21 min each on 32 vCPUs (Intel Xeon), summing to 1.7 h.", "r²SCAN relaxation in a fixed cell, 32 runs (72 atoms, 16 k-points, spin-polarised): from 99 s (4 steps) to 82 min (19 steps) on 16 vCPUs, summing to 12 h.", "Together these used 296 vCPU-hours.", "Its runs, timed or not, include those on the perfect crystal, but not any shared ones behind its elements' energies and its competing phases."]}}